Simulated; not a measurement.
{"formula": "La3ScMg2", "space_group": "Cmmm", "property": "Bader charges", "method": {"name": "r²SCAN, with Bader's analysis of the density", "program": "our DFT code", "known_error": "In our tests on over 100 crystals, our DFT code's and VASP's mean charges of an element differed by 0.01 e in the median, and by about 0.3 e at most, in perchlorates, where our DFT code's match a calculation with all the electrons."}, "notes": ["Sites are numbered by element in the order of the structure's list, and are given only where an element's atoms differ by 0.05 e or more.", "A Bader charge is not an oxidation state: in a salt it's usually smaller, and in an alloy it also counts how the atoms share the space.", "Our own script averages the atoms' charges, and gives any maximum of the density on a bond between two like atoms of a non-metal or metalloid to those atoms.", "Electrons between the atoms, as in an electride, count as an atom's unless the density has a maximum there."], "caution": "The crystal's structure or ground state is in some doubt; see the notes after the results.", "structure": {"cell": {"a": 5.595, "b": 16.847, "c": 8.038}, "sites": [["La", "4k", 0, 0, 0.2444], ["La", "8n", 0, 0.3361, 0.2531], ["Sc", "4i", 0, 0.1798, 0], ["Mg", "2b", 0.5, 0, 0], ["Mg", "2c", 0.5, 0, 0.5], ["Mg", "4j", 0, 0.1671, 0.5]], "relaxed_in": "r²SCAN", "starting_structure": "a calculated one from the Alexandria database"}, "values": {"mean_charges_e": {"La": 0.51, "Sc": -0.45, "Mg": -0.54}, "charges_of_unlike_sites_e": {"La1": 0.6, "La2": 0.47, "Mg1": -0.61, "Mg2": -0.59, "Mg3": -0.48}, "mean_basin_volumes_Å3": {"La": 33.1, "Sc": 32.0, "Mg": 29.1}}, "ground_state": {"method": "r²SCAN", "program": "our DFT code", "energy_above_hull_meV_per_atom": 49, "magnetic_order": "ferromagnetic", "kind_of_order_is_decided_in_this_method": false}, "notes_on_the_results": {"notes": ["The remaining notes are on the crystal's structure and ground state.", "The magnetic order is undecided, since the lowest states are too close to rank with confidence. DFT often gives a metal weak moments that the real one lacks, so this one's may not be real."]}, "run_times": {"this_property": ["Our DFT code, r²SCAN single point with Bader charges (12 atoms, 216 k-points, spin-polarised): 52 s on 16 vCPUs (AMD EPYC)."]}}